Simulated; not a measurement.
{"formula": "ZnF2", "space_group": "P4_2/mnm", "property": "relaxed structure and ground state", "method": {"name": "rev-vdW-DF2", "program": "VASP 6.6.1", "in_general": "The crystal is relaxed with density functional theory in VASP, a plane-wave PAW code, using rev-vdW-DF2, a nonlocal van der Waals functional, with spin. DFT starts from a learned potential's guess (PET-MAD or PET-OMat) where that lies near the starting structure, and from the starting structure too where the guess goes far. A few collinear magnetic orders are tried wherever a moment survives, and the relaxation keeps the starting symmetry unless such an order lowers it. All this is at 0 K, for perfectly ordered crystals, without zero-point energy, spin–orbit coupling or a Hubbard U. VASP gives the energies, forces and stresses, and our own optimiser moves the atoms and the cell, with the stress corrected for the finite cutoff."}, "values": {"volume_Å3_per_atom": 11.87, "density_g_per_cm3": 4.82, "formation_energy_eV_per_atom": -2.395, "band_gap_eV": 3.5, "least_direct_gap_eV": 3.5, "magnetic_order": "none"}, "structure": {"cell": {"a": 4.747, "c": 3.161}, "sites": [["Zn", "2a", 0, 0, 0], ["F", "4f", 0.3036, 0.3036, 0]], "relaxed_in": "rev-vdW-DF2", "starting_structure": "a measured one from the Crystallography Open Database", "before_relaxation": {"space_group": "P4_2/mnm", "cell": {"a": 4.704, "c": 3.134}, "sites": [["Zn", "2a", 0, 0, 0], ["F", "4f", 0.3035, 0.3035, 0]]}}, "measured": ["Measured at 293 K: a = 4.704 Å and c = 3.134 Å (O'Toole and Streltsov, Acta Crystallographica B, 2001; COD 2103615). The relaxed volume is 2.7% larger. In the measured cell, the relaxed fractional coordinates put every atom within 0.01 Å of its measured place."], "notes_on_the_results": {"notes": ["Relaxed ZnF₂: space group P4_2/mnm, 6 atoms in the primitive cell, 11.87 Å³ per atom, 4.82 g/cm³", "Neighbours: Zn has 6 F (2 at 2.04 and 4 at 2.06 Å) [ZnF₆ octahedron, angles 80 to 100°]. F has 3 Zn (1 at 2.04 and 2 at 2.06 Å). The shortest Zn–Zn distance is 3.16 Å.", "Formation energy: −2.395 eV per atom, from hcp Zn (space group P6_3/mmc) and F₂ molecules.", "Magnetism: no moments survive from a start with parallel spins.", "Band gap (rev-vdW-DF2): 3.50 eV, direct, at Γ."]}, "run_times": {"this_calculation": ["VASP, rev-vdW-DF2 single point, 2 runs (6 atoms): 18 s (72 k-points, spin-polarised, light settings) and 33 s (300 k-points) on 16 vCPUs (AMD EPYC).", "The learned potential PET-OMat, finite-difference Hessian to precondition DFT's relaxation (6 atoms): 8 s on 4 vCPUs (AMD EPYC).", "VASP, rev-vdW-DF2 relaxation (6 atoms, 72 k-points, 3 steps): 37 s on 16 vCPUs (Intel Xeon).", "VASP, rev-vdW-DF2 single point with band energies (6 atoms, 175 k-points, bands at 110 k-points): 31 s on 16 vCPUs (Intel Xeon).", "Together these used 32 vCPU-minutes."]}}